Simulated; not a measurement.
{"material": "amorphous Al₀.₇Mg₀.₃O₁.₃₅ on monolayer WSe₂", "family": "amorphous insulators on monolayer channels", "design": {"channel": "WSe2", "host": "Al", "guest": "Mg", "share": 0.3, "nitrogen": 0}, "what": "one periodic stack of amorphous Al₀.₇Mg₀.₃O₁.₃₅ and monolayer WSe₂, with two interfaces", "formula": "Al44Mg19W12H8O89Se24", "method": "A stack is periodic, with one perfect trigonal prismatic sheet of 12 formula units between the two faces of a film of the insulator. The film was melted and quenched alone by the learned potential PET-MAD, with every mass set to 25 u, and four hydrogens on each face, which extra anions balance (two H₂O in an oxide). Restraints kept it within 21 Å, the anions apart, and each hydrogen on an anion near its face. That potential, with D3's dispersion, laid the sheet on the film and set the stack's height. Then r²SCAN+rVV10 relaxed its atoms for up to about eight steps at Γ, and r²SCAN at one other k-point lined up the sheet and the film's middle by the potentials at their atoms. The insulator's edges are medians over 6 cells of the glass alone, which PET-MAD quenched and r²SCAN relaxed. They are from PBE0 with 1/ε∞ of exact exchange, in one snapshot of PET-MAD's zero-point and 300 K vibrations. The sheet is cut from the 2H crystal, as r²SCAN+rVV10 relaxes that. Its edges are the free sheet's in HSE06, each moved as spin–orbit coupling moves r²SCAN's. The code is our DFT code, but for the crystal, the spin–orbit shifts and the glass's ε∞, which are VASP's.", "check_against_measurements": {"summary": "This method failed its check, against 20 barriers for holes by photoemission on MoS₂ and WS₂ of one or more layers. A change of insulator was 1.31 eV off (root mean square), where 0.5 was allowed and predicting no change gives 1.28. The values were 1.0 eV off, and the worst, one each of TiO₂ and ZnO, 2.5 eV. Three changes of channel on silica were 0.95 eV off, against 0.57. Six conduction edges by internal photoemission were from 0.4 eV too low to 1.4 eV too high. These figures are from before hydrogen was tethered to the anions in the melt. The channel's gap, which the barrier for electrons subtracts, is unchecked, as are the density, the permittivity and the bonds.", "properties": {}}, "caveats": ["The barriers rest on the dipoles of the film's faces, which the potential and the assumed amount of hydrogen set, and the standard errors leave that out. The potential feels no long-range field, and nothing keeps a film unpolarised. So a stack's barriers are for the film's middle, between faces whose own can differ by 2 eV. An insulator that is grown on a sheet may meet it quite differently, and its screening of the sheet's gap isn't included.", "A stack has a gap if r²SCAN gives it over 0.3 eV at its one k-point. The others are averaged in, and the mean is unsound if they are the majority.", "By our own rule, a cell is partly crystallised if its cations' strongest Bragg peak is over half a perfect crystal's. Glassy ones have 0.15 to 0.4 of it, and some lie between.", "The hybrid's gaps of these glasses can miss those of real films by about 2 eV either way. Silica's is 9.9 eV against a measured 8.9 (Afanas'ev and Stesmans, 2000).", "The quick quench leaves defects in some films, such as molecules of water, or silicon with under four anions."], "this_stack": {"electron_barrier_ev": 2.085, "hole_barrier_ev": 3.108, "r2scan_gap_at_one_k_point_ev": 2.279}, "mean_of_all_stacks": {"electron_barrier_ev": 1.828, "hole_barrier_ev": 3.365, "percent_with_a_gap": 100.0}, "partly_crystallised": false, "strongest_bragg_peak_of_the_cations": 0.22, "closest_pair_across_without_hydrogen": {"atoms": "Se–O", "angstrom": 3.01}, "hydrogens_on_no_anion": 0, "oxygens_with_two_or_more_hydrogens": 0, "quench_ps": 15.0, "structure_from_learned_potential": {"lattice_angstrom": [[11.424, 0.0, 0.0], [-5.712, 9.894, 0.0], [0.0, 0.0, 26.565]], "sites_fractional": [["W", 0.1533, 0.6696, 0.0609], ["Se", 0.8218, 0.3361, 0.9972], ["Se", 0.8213, 0.3367, 0.1228], ["W", 0.3223, 0.005, 0.0601], ["Se", 0.9885, 0.6696, 0.9974], ["Se", 0.9868, 0.6705, 0.123], ["W", 0.1548, 0.1717, 0.0593], ["Se", 0.8212, 0.8366, 0.9973], ["Se", 0.8213, 0.8369, 0.1218], ["W", 0.3195, 0.5016, 0.0608], ["Se", 0.9873, 0.1706, 0.997], ["Se", 0.9885, 0.1701, 0.1224], ["W", 0.4874, 0.8373, 0.0605], ["Se", 0.1545, 0.5039, 0.998], ["Se", 0.1538, 0.5028, 0.1233], ["W", 0.4867, 0.3355, 0.0595], ["Se", 0.1547, 0.004, 0.997], ["Se", 0.156, 0.0054, 0.1211], ["W", 0.6556, 0.6695, 0.06], ["Se", 0.3211, 0.3378, 0.9969], ["Se", 0.3209, 0.3356, 0.1227], ["W", 0.8216, 0.0043, 0.0598], ["Se", 0.4875, 0.6678, 0.9994], ["Se", 0.4881, 0.6697, 0.1227], ["W", 0.6546, 0.17, 0.0601], ["Se", 0.3184, 0.8365, 0.9988], ["Se", 0.3209, 0.8376, 0.1233], ["W", 0.8225, 0.503, 0.0598], ["Se", 0.4886, 0.1698, 0.9971], ["Se", 0.4882, 0.1708, 0.1227], ["W", 0.988, 0.8365, 0.0595], ["Se", 0.6559, 0.5033, 0.9971], ["Se", 0.654, 0.5011, 0.1214], ["W", 0.988, 0.3366, 0.0602], ["Se", 0.6541, 0.0026, 0.9976], ["Se", 0.6547, 0.0035, 0.1227], ["Al", 0.8438, 0.0613, 0.5145], ["O", 0.7955, 0.0165, 0.6862], ["Al", 0.6258, 0.9704, 0.6858], ["Al", 0.5395, 0.2063, 0.4432], ["Al", 0.1687, 0.1807, 0.3896], ["O", 0.9786, 0.2656, 0.3847], ["Mg", 0.5475, 0.7266, 0.6178], ["O", 0.7741, 0.4519, 0.3652], ["Al", 0.6232, 0.3438, 0.332], ["Al", 0.1005, 0.6111, 0.3002], ["O", 0.0366, 0.8692, 0.3128], ["Al", 0.3721, 0.0471, 0.378], ["Al", 0.4157, 0.9286, 0.6008], ["O", 0.3839, 0.4948, 0.271], ["O", 0.0517, 0.1515, 0.7378], ["Al", 0.448, 0.9965, 0.7709], ["O", 0.1516, 0.2379, 0.4499], ["O", 0.1235, 0.5239, 0.6058], ["Al", 0.8837, 0.7337, 0.5937], ["Al", 0.6448, 0.2308, 0.7286], ["O", 0.8433, 0.2953, 0.6008], ["O", 0.5907, 0.0416, 0.633], ["O", 0.6875, 0.0973, 0.5306], ["O", 0.3668, 0.0555, 0.6235], ["Mg", 0.347, 0.221, 0.7655], ["O", 0.5243, 0.4085, 0.3061], ["O", 0.2231, 0.3296, 0.55], ["Mg", 0.2966, 0.841, 0.8841], ["O", 0.2776, 0.5846, 0.6995], ["O", 0.9506, 0.5663, 0.4543], ["O", 0.6072, 0.2947, 0.6734], ["O", 0.4117, 0.0403, 0.4405], ["O", 0.9043, 0.7699, 0.4037], ["O", 0.0089, 0.9284, 0.226], ["Mg", 0.7922, 0.2982, 0.5203], ["O", 0.8515, 0.7371, 0.5279], ["O", 0.9003, 0.1385, 0.8148], ["O", 0.6978, 0.8862, 0.511], ["O", 0.702, 0.2798, 0.2919], ["Al", 0.5463, 0.9242, 0.5172], ["Al", 0.1541, 0.9977, 0.2681], ["Al", 0.2094, 0.5424, 0.8448], ["O", 0.1208, 0.4516, 0.7897], ["O", 0.8512, 0.0676, 0.5873], ["Mg", 0.8758, 0.1628, 0.7398], ["O", 0.531, 0.9595, 0.2601], ["Al", 0.437, 0.2215, 0.6497], ["O", 0.1591, 0.6441, 0.8757], ["O", 0.3847, 0.9202, 0.3462], ["O", 0.0731, 0.8403, 0.4793], ["O", 0.9118, 0.6049, 0.618], ["Al", 0.123, 0.7738, 0.7394], ["O", 0.1306, 0.8581, 0.8698], ["O", 0.4364, 0.9232, 0.8284], ["Al", 0.868, 0.0816, 0.3763], ["Al", 0.0434, 0.9185, 0.3743], ["O", 0.5265, 0.8849, 0.4505], ["O", 0.4866, 0.1686, 0.7648], ["Mg", 0.3827, 0.7852, 0.4011], ["Al", 0.2385, 0.4973, 0.6427], ["O", 0.4355, 0.3048, 0.5949], ["O", 0.2184, 0.0508, 0.385], ["Mg", 0.9049, 0.6395, 0.3424], ["O", 0.1312, 0.3243, 0.65], ["Al", 0.3744, 0.633, 0.2972], ["O", 0.7116, 0.398, 0.5513], ["Mg", 0.3211, 0.5268, 0.7605], ["Mg", 0.9951, 0.4913, 0.7522], ["O", 0.6057, 0.0525, 0.7374], ["O", 0.4146, 0.9756, 0.5364], ["O", 0.9542, 0.2662, 0.5089], ["O", 0.5106, 0.2204, 0.3754], ["Al", 0.3924, 0.4237, 0.5725], ["O", 0.7002, 0.6355, 0.2324], ["O", 0.9624, 0.998, 0.8883], ["Mg", 0.6687, 0.7026, 0.5068], ["O", 0.5521, 0.7308, 0.2942], ["Al", 0.1622, 0.1868, 0.5119], ["Al", 0.1085, 0.6153, 0.4254], ["Al", 0.1673, 0.4393, 0.3647], ["O", 0.8771, 0.5862, 0.8815], ["O", 0.181, 0.3883, 0.8735], ["Mg", 0.2704, 0.9063, 0.4828], ["Al", 0.7344, 0.1235, 0.5952], ["Al", 0.7408, 0.7475, 0.3811], ["O", 0.2653, 0.7911, 0.6341], ["O", 0.0561, 0.8616, 0.5899], ["O", 0.5402, 0.5303, 0.5365], ["O", 0.7305, 0.8971, 0.3715], ["O", 0.2715, 0.9524, 0.2519], ["Al", 0.1458, 0.1998, 0.6799], ["Al", 0.8435, 0.9637, 0.8402], ["O", 0.0742, 0.4458, 0.3107], ["O", 0.3186, 0.6069, 0.36], ["O", 0.8251, 0.0599, 0.4439], ["Al", 0.9088, 0.6982, 0.4694], ["Al", 0.3313, 0.7542, 0.6903], ["O", 0.3967, 0.5392, 0.6173], ["O", 0.377, 0.6494, 0.8193], ["O", 0.9311, 0.9033, 0.8006], ["Al", 0.6143, 0.4365, 0.5132], ["O", 0.6716, 0.8756, 0.8364], ["Mg", 0.7654, 0.4077, 0.6201], ["O", 0.9937, 0.0429, 0.5188], ["Al", 0.3395, 0.3366, 0.299], ["Al", 0.0835, 0.6415, 0.6306], ["O", 0.7244, 0.5412, 0.4629], ["O", 0.08, 0.6528, 0.3636], ["Mg", 0.4055, 0.1497, 0.5479], ["Al", 0.7892, 0.4513, 0.4299], ["Al", 0.0562, 0.0031, 0.757], ["Mg", 0.882, 0.2993, 0.3197], ["O", 0.033, 0.6672, 0.7889], ["Al", 0.5012, 0.8107, 0.8426], ["O", 0.046, 0.0481, 0.6471], ["O", 0.446, 0.8082, 0.9054], ["Al", 0.5864, 0.5901, 0.2852], ["O", 0.0047, 0.0489, 0.3752], ["O", 0.7359, 0.6622, 0.3264], ["Al", 0.0339, 0.6804, 0.8546], ["O", 0.2991, 0.1952, 0.6894], ["Mg", 0.6603, 0.9272, 0.3044], ["O", 0.8043, 0.1067, 0.3187], ["O", 0.2249, 0.0759, 0.5229], ["O", 0.9646, 0.6185, 0.2736], ["Al", 0.0569, 0.9302, 0.5296], ["O", 0.1288, 0.4713, 0.429], ["Mg", 0.0323, 0.3251, 0.5826], ["O", 0.1005, 0.906, 0.7185], ["Al", 0.069, 0.9645, 0.8525], ["O", 0.5043, 0.8034, 0.6811], ["O", 0.3103, 0.8562, 0.7371], ["O", 0.7795, 0.7953, 0.6217], ["O", 0.4888, 0.2807, 0.489], ["O", 0.6494, 0.7197, 0.4358], ["O", 0.0754, 0.6385, 0.6973], ["O", 0.8218, 0.3106, 0.739], ["O", 0.2471, 0.7485, 0.4499], ["O", 0.2405, 0.1706, 0.2812], ["Mg", 0.9007, 0.7415, 0.2535], ["O", 0.2462, 0.3329, 0.3554], ["O", 0.3154, 0.3646, 0.7738], ["Mg", 0.1706, 0.9725, 0.6464], ["O", 0.1819, 0.0854, 0.8066], ["O", 0.7163, 0.2867, 0.451], ["O", 0.2742, 0.7054, 0.275], ["Al", 0.8731, 0.974, 0.6354], ["O", 0.4922, 0.8291, 0.575], ["Mg", 0.1366, 0.2777, 0.8059], ["Al", 0.031, 0.3003, 0.4487], ["Al", 0.6792, 0.8902, 0.4406], ["Al", 0.3576, 0.8873, 0.2805], ["H", 0.6711, 0.5947, 0.1997], ["H", 0.0207, 0.9577, 0.1915], ["H", 0.65, 0.1917, 0.2767], ["H", 0.5455, 0.9648, 0.2242], ["H", 0.8718, 0.1867, 0.8368], ["H", 0.7994, 0.5828, 0.8664], ["H", 0.217, 0.379, 0.9049], ["H", 0.4472, 0.7485, 0.9306]]}, "structure_after_r2scan": {"lattice_angstrom": [[11.424, 0.0, 0.0], [-5.712, 9.894, 0.0], [0.0, 0.0, 26.565]], "sites_fractional": [["W", 0.1437, 0.6586, 0.0634], ["Se", 0.8128, 0.3256, 0.9991], ["Se", 0.8118, 0.3257, 0.1252], ["W", 0.3124, 0.9935, 0.0624], ["Se", 0.9797, 0.6591, 0.9992], ["Se", 0.9771, 0.6595, 0.1257], ["W", 0.1445, 0.159, 0.0617], ["Se", 0.812, 0.8256, 0.9985], ["Se", 0.812, 0.8258, 0.1244], ["W", 0.3106, 0.4912, 0.0631], ["Se", 0.978, 0.1594, 0.9988], ["Se", 0.9783, 0.1579, 0.1252], ["W", 0.4778, 0.8254, 0.0625], ["Se", 0.1447, 0.4928, 0.0001], ["Se", 0.1444, 0.4916, 0.1261], ["W", 0.477, 0.324, 0.0615], ["Se", 0.1454, 0.9928, 0.9989], ["Se", 0.1463, 0.993, 0.1243], ["W", 0.6461, 0.6591, 0.062], ["Se", 0.3106, 0.3259, 0.9991], ["Se", 0.3113, 0.3241, 0.1252], ["W", 0.8122, 0.9923, 0.0617], ["Se", 0.4777, 0.6566, 0.0008], ["Se", 0.479, 0.6588, 0.1255], ["W", 0.6453, 0.1595, 0.0621], ["Se", 0.3086, 0.8252, 0.0008], ["Se", 0.3119, 0.8266, 0.1258], ["W", 0.8134, 0.4924, 0.0618], ["Se", 0.4785, 0.1583, 0.9988], ["Se", 0.4787, 0.1594, 0.1253], ["W", 0.9786, 0.8256, 0.0617], ["Se", 0.6459, 0.492, 0.999], ["Se", 0.6442, 0.4895, 0.1233], ["W", 0.9783, 0.3251, 0.0626], ["Se", 0.6447, 0.992, 0.9994], ["Se", 0.6453, 0.9926, 0.1249], ["Al", 0.8457, 0.0619, 0.5132], ["O", 0.7994, 0.0188, 0.6856], ["Al", 0.6294, 0.9719, 0.6851], ["Al", 0.5413, 0.2101, 0.4423], ["Al", 0.1706, 0.1853, 0.3883], ["O", 0.9778, 0.2667, 0.3833], ["Mg", 0.5499, 0.7279, 0.6165], ["O", 0.7715, 0.4645, 0.3664], ["Al", 0.6267, 0.3515, 0.3319], ["Al", 0.1005, 0.6129, 0.2983], ["O", 0.0443, 0.8712, 0.3141], ["Al", 0.3746, 0.0527, 0.3768], ["Al", 0.419, 0.9306, 0.5999], ["O", 0.3844, 0.498, 0.2693], ["O", 0.0556, 0.1527, 0.7377], ["Al", 0.4511, 0.9977, 0.7709], ["O", 0.1535, 0.2414, 0.4486], ["O", 0.1271, 0.5262, 0.6058], ["Al", 0.8892, 0.7372, 0.593], ["Al", 0.6473, 0.2311, 0.7283], ["O", 0.8479, 0.297, 0.6001], ["O", 0.5951, 0.0433, 0.6322], ["O", 0.6915, 0.0982, 0.5298], ["O", 0.3714, 0.0585, 0.6229], ["Mg", 0.3517, 0.2239, 0.7658], ["O", 0.5276, 0.4152, 0.3053], ["O", 0.2254, 0.3322, 0.5492], ["Mg", 0.2971, 0.8397, 0.8828], ["O", 0.2795, 0.5868, 0.6999], ["O", 0.9537, 0.571, 0.4538], ["O", 0.61, 0.2959, 0.6734], ["O", 0.4155, 0.0434, 0.4389], ["O", 0.9055, 0.7721, 0.4028], ["O", 0.0033, 0.933, 0.2292], ["Mg", 0.7941, 0.2994, 0.5196], ["O", 0.8595, 0.7453, 0.527], ["O", 0.9002, 0.136, 0.8141], ["O", 0.7004, 0.8862, 0.5097], ["O", 0.709, 0.2869, 0.2937], ["Al", 0.5492, 0.9253, 0.5164], ["Al", 0.1543, 0.0003, 0.2684], ["Al", 0.2085, 0.5412, 0.845], ["O", 0.1217, 0.4511, 0.7896], ["O", 0.8541, 0.0677, 0.5864], ["Mg", 0.8808, 0.165, 0.7391], ["O", 0.53, 0.9633, 0.2594], ["Al", 0.4404, 0.2237, 0.6495], ["O", 0.1579, 0.6426, 0.876], ["O", 0.3832, 0.9246, 0.3442], ["O", 0.0776, 0.8474, 0.4766], ["O", 0.9161, 0.6068, 0.6163], ["Al", 0.1254, 0.7748, 0.7392], ["O", 0.133, 0.8594, 0.8697], ["O", 0.4401, 0.9244, 0.8285], ["Al", 0.869, 0.083, 0.3747], ["Al", 0.0477, 0.9226, 0.3752], ["O", 0.5284, 0.8862, 0.4498], ["O", 0.4907, 0.1701, 0.7654], ["Mg", 0.3856, 0.7904, 0.3997], ["Al", 0.2404, 0.4991, 0.643], ["O", 0.4364, 0.3069, 0.5951], ["O", 0.222, 0.0571, 0.3849], ["Mg", 0.9104, 0.6461, 0.3418], ["O", 0.1339, 0.3263, 0.6504], ["Al", 0.3752, 0.637, 0.2949], ["O", 0.7086, 0.3931, 0.552], ["Mg", 0.3238, 0.5286, 0.761], ["Mg", 0.9975, 0.4924, 0.7515], ["O", 0.6074, 0.0525, 0.7368], ["O", 0.418, 0.9782, 0.5355], ["O", 0.9565, 0.2685, 0.5074], ["O", 0.513, 0.2256, 0.3744], ["Al", 0.3938, 0.4258, 0.5725], ["O", 0.6987, 0.638, 0.2301], ["O", 0.9647, 0.9989, 0.8891], ["Mg", 0.6722, 0.7017, 0.5044], ["O", 0.553, 0.7348, 0.2923], ["Al", 0.1651, 0.19, 0.5106], ["Al", 0.1104, 0.6175, 0.4243], ["Al", 0.1731, 0.4463, 0.3632], ["O", 0.8778, 0.5904, 0.8819], ["O", 0.1821, 0.3877, 0.8734], ["Mg", 0.2747, 0.9099, 0.4817], ["Al", 0.739, 0.1251, 0.5945], ["Al", 0.7436, 0.7515, 0.3788], ["O", 0.2694, 0.7936, 0.6339], ["O", 0.0619, 0.8648, 0.5887], ["O", 0.543, 0.5327, 0.5369], ["O", 0.7302, 0.8999, 0.37], ["O", 0.2685, 0.9536, 0.2486], ["Al", 0.1495, 0.2014, 0.6797], ["Al", 0.845, 0.9632, 0.8409], ["O", 0.0792, 0.4491, 0.3086], ["O", 0.3225, 0.6133, 0.3581], ["O", 0.8266, 0.0607, 0.4426], ["Al", 0.9136, 0.7039, 0.4685], ["Al", 0.3352, 0.7566, 0.69], ["O", 0.3979, 0.5407, 0.6174], ["O", 0.377, 0.6495, 0.8207], ["O", 0.9346, 0.9051, 0.801], ["Al", 0.6152, 0.4368, 0.514], ["O", 0.6729, 0.8725, 0.8387], ["Mg", 0.7695, 0.4084, 0.6201], ["O", 0.9968, 0.0463, 0.5172], ["Al", 0.3422, 0.3411, 0.2979], ["Al", 0.0871, 0.6443, 0.6301], ["O", 0.7281, 0.5463, 0.4653], ["O", 0.0809, 0.6511, 0.3623], ["Mg", 0.4081, 0.152, 0.5479], ["Al", 0.7906, 0.4573, 0.4304], ["Al", 0.0594, 0.0045, 0.7573], ["Mg", 0.8894, 0.2997, 0.3178], ["O", 0.036, 0.6684, 0.789], ["Al", 0.5028, 0.811, 0.8438], ["O", 0.0502, 0.0506, 0.6466], ["O", 0.4456, 0.8088, 0.9065], ["Al", 0.5877, 0.5951, 0.2834], ["O", 0.0069, 0.0516, 0.3738], ["O", 0.7437, 0.6741, 0.3224], ["Al", 0.0348, 0.6816, 0.8546], ["O", 0.3026, 0.1966, 0.6896], ["Mg", 0.6596, 0.9305, 0.3029], ["O", 0.8084, 0.1075, 0.3159], ["O", 0.2279, 0.0796, 0.5225], ["O", 0.9646, 0.6216, 0.2726], ["Al", 0.0592, 0.9331, 0.5284], ["O", 0.131, 0.4738, 0.4271], ["Mg", 0.037, 0.3282, 0.5815], ["O", 0.1043, 0.9083, 0.7187], ["Al", 0.071, 0.9661, 0.8528], ["O", 0.5075, 0.805, 0.6805], ["O", 0.3131, 0.8569, 0.7373], ["O", 0.7855, 0.798, 0.6214], ["O", 0.49, 0.2833, 0.4883], ["O", 0.652, 0.7211, 0.4336], ["O", 0.0768, 0.6404, 0.6967], ["O", 0.8249, 0.3108, 0.7385], ["O", 0.2491, 0.7515, 0.4484], ["O", 0.2436, 0.174, 0.2808], ["Mg", 0.8948, 0.743, 0.2549], ["O", 0.2488, 0.338, 0.3542], ["O", 0.3189, 0.3667, 0.7748], ["Mg", 0.175, 0.9755, 0.6457], ["O", 0.1845, 0.0877, 0.8071], ["O", 0.7182, 0.2915, 0.4503], ["O", 0.2743, 0.709, 0.2731], ["Al", 0.8774, 0.9762, 0.6348], ["O", 0.4948, 0.831, 0.5741], ["Mg", 0.1399, 0.2781, 0.806], ["Al", 0.0326, 0.3027, 0.4471], ["Al", 0.6811, 0.8911, 0.4395], ["Al", 0.3554, 0.8907, 0.2785], ["H", 0.6688, 0.5908, 0.1986], ["H", 0.9922, 0.9814, 0.2019], ["H", 0.6569, 0.1977, 0.2792], ["H", 0.5468, 0.9717, 0.2237], ["H", 0.8689, 0.1836, 0.8352], ["H", 0.8, 0.5875, 0.8671], ["H", 0.2198, 0.3776, 0.9042], ["H", 0.4428, 0.7449, 0.9306]]}, "definitions": "The barrier for holes is the channel's valence edge less the insulator's, and that for electrons is the insulator's conduction edge less the channel's. By our own rule, the glass's valence edge passes over one filled level for every 20 anions, which in oxides usually puts it 0.2 to 0.7 eV under the highest, and with nitrogen can put it further. Its conduction edge passes over up to as many empty levels that are spread over fewer than ten atoms.", "run_times": ["r²SCAN and HSE06 on the channel in our DFT code, 2 runs (3 to 12 atoms): 24 to 45 s each on 16 vCPUs (AMD EPYC, Intel Xeon).", "melt, quench and vibrations of the glass with PET-MAD, 6 runs (127 atoms): 1,155 to 2,069 s each on 4 vCPUs (AMD EPYC, Intel Xeon).", "r²SCAN relaxation of the glass in our DFT code, 6 runs (127 atoms): 81 to 301 s each on 16 vCPUs (AMD EPYC, Intel Xeon).", "levels of the glass in our DFT code, once with HSE06 and twice with dielectric-dependent PBE0, 6 runs (127 atoms): 262 to 543 s each on 16 vCPUs (Intel Xeon).", "melt and quench of the film with PET-MAD, 16 runs (160 atoms): 1,743 to 3,403 s each on 4 vCPUs (AMD EPYC, Intel Xeon).", "relaxation of the sheet on the film with PET-MAD and D3, 16 runs (196 atoms): 512 to 1,258 s each on 4 vCPUs (AMD EPYC).", "r²SCAN+rVV10 relaxation of the stack in our DFT code, 16 runs (196 atoms): 67 to 188 s each on 16 vCPUs (AMD EPYC, Intel Xeon)."]}